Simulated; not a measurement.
{"subject": "A step of wet etching: the Hf–O bond of Hf(OH)₃–OSi(OH)₃, attacked in water by HF₂⁻, with 3 further water molecules", "context": "The cluster is a free molecule that stands for one site of a silicate of Hf, with no lattice to hold it. A metal starts with at most four neighbours here, fewer than it has in many solids, and so may react far more easily than its film. Its levels include its uptake of water, which is taken to be fast, so they aren't like for like with a nonmetal's. It can take up only the case's own few waters, which it shares with any second metal, so it may still have too few. The etchant is met in buffered and dilute HF. Clusters and etchants are crossed systematically, so this needn't be a workable etch, and one step's rate isn't a film's etch rate.", "cluster_smiles": "O[Si](O)(O)[O:2][Hf:1]([OH])([OH])[OH]", "etchant_smiles": "[F-:3].F", "numbered_atoms": "1 is the centre, 2 leaves it, and 3 or an atom like it attacks. Protons on N, O, S and halogens are free to move, so the names are of the starting forms.", "total_charge": -1, "method": {"search": "A learned potential (OrbMol-v2), with a correction for the solvent that we fitted to DFT, searched at random for the complexes, intermediates and saddles, with protons passing directly or by way of the other molecules. It kept only paths on which the named etchant breaks the named bond, though a water may bind the centre too, and which leave the cluster's other bonds whole. So an attack by another of the molecules, on another bond or on a capping group may be faster. It also left out structures with a further bridge to a metal, which can be much lower. Most of that search ran on a quicker network that we taught to copy the potential, which then refined the lowest. A second search tried more of the waters on each metal, and other ways of sharing them and their protons, at the minima and saddles of the likelier paths, and a third did so again at those that then seemed to decide the barrier. DFT converged those that seemed clearly lower, and ωB97M-V chose among them. B3LYP-D4 binds each of a metal's ligands about 10 kJ/mol more weakly than ωB97M-V. That, and its liking for H₃O⁺, were then allowed for in choosing those forms, the paths and the side wells. All structures are closed shells, so no path by way of radicals, or of the solid's own electrons and holes, was searched.", "structures_and_vibrations": "B3LYP-D4 in PySCF, in a C-PCM continuum of water with SMD's radii (but at least 2 Å for metals), then converged the lowest candidates, followed each saddle downhill to both its ends by relaxations in short steps, and gave the vibrations, by differences of its forces. Its basis is def2-SVP on H to F, and def2-TZVP on heavier atoms without the main groups' f functions, with diffuse functions on N, chalcogens and halogens. Every structure, vibration and energy here is from DFT or beyond. ", "energies": "Final energies are single points by PySCF, in the def2-TZVPD basis with density fitting, in SMD's continuum of water at 25 °C, with SMD18's radii for Br and I and at least 2 Å for each metal. Elements past Kr have def2's scalar-relativistic core potentials, and there is no other relativity, no spin–orbit coupling and no counterpoise correction. The second continuum is C-PCM, with 1.2 times the van der Waals radii (1.32 Å for H, and at least 2.4 Å for metals) and no surface tensions. The values in a vacuum are on the same structures. There most ions with two or more negative charges don't bind their last electrons, which only the basis holds in. CCSD(T) is a composite estimate of its basis limit in a vacuum, with ωB97M-V's solvation energy added: Hartree–Fock in quadruple zeta, MP2's correlation extrapolated from triple and quadruple zeta (both by PySCF), and Psi4's DLPNO-CCSD(T) less its local MP2 in triple zeta, with its normal cut-offs, but for a tight one on pairs and looser ones on triples. The bases are jun-cc-pV(n+d)Z for H, B to F and Al to Cl, cc-pwCVnZ for the d block, and aug-cc-pwCVnZ less its highest diffuse shell for the heavier p block, with core potentials from Cu on. The d block's outer cores and the heavier p block's d shells are correlated, and other cores are frozen. On 14 small reactions of ours, the local approximation was 0.014 eV (0.6% of their mean size) from canonical CCSD(T) on average, and at most 0.04 eV (3%), and bound every complex a little too weakly.", "charges_and_bond_orders": "Charges, Wiberg's bond orders (both in intrinsic atomic orbitals) and frontier levels are ωB97M-V's in SMD. Atoms are numbered by their lines in that point's own structure, and angles are in degrees.", "free_energies": "A free energy adds to each method's energy the zero-point and thermal terms of a rigid rotor and harmonic oscillator, with Grimme's free-rotor entropy for soft modes, at 1 mol/L. Each state is the lowest arrangement that was found for it, with no symmetry number or entropy of conformers, so values are for one bond. Changes of conformer and of hydrogen bonds, the moves of protons away from an intermediate's centre or within the reactants' and products' complexes, and a metal's uptake of water are all taken to be fast.", "barriers_and_rates": "The barrier is the largest rise in free energy along the path, from the separate reactants, their complex, or any intermediate that is reached before that rise's top. B3LYP-D4, with estimated thermal terms, judges which minima off the path are so reached. But where such a minimum seemed deep enough to raise the barrier, and its way in lay within about 30 kJ/mol of that top, ωB97M-V at 25 °C settles it for all methods. Every method's barrier is along the path that is lowest by ωB97M-V, which needn't be its own lowest. Rates are Eyring's, with no tunnelling or recrossing. The continuum is that of pure water at 25 °C at every temperature, which is a rough stand-in for a hot or concentrated bath, and its own entropy is counted in the energy. Bringing molecules together costs a gas's entropy here, so a barrier from the separate reactants probably grows too fast with temperature, by roughly 15 kJ/mol in 100 K, and these rates give no reliable activation energy."}, "known_errors": "These calculations missed their check against measurements, in every method. On 31 measured rates of molecules in water, ωB97M-V's barriers are 13 kJ/mol (17%) off on average, which is over a hundredfold in rate. It orders 49 of 53 clearly different pairs of molecules' rates rightly, but its differences are about as far off as the measured ones are large. Against 19 etch rates of Si, Ge and their compounds, each taken as one site's barrier, it's 27 kJ/mol (30%) off, and orders only 16 of 21 clear pairs rightly, so it doesn't predict selectivities. Its 22 activation energies are 30 kJ/mol (51%) too low on average. No molecule tested an oxidation, fluoride's attack on Si, or any bond of Si or Ge but Si–O, and nothing tested HfO₂, ZrO₂, a low-k film or any III–V compound but AlN. For metals, ωB97M-V's barriers are 15 kJ/mol (29%) too low on average for eight exchanges on dissolved Al and Ga. Against nine etch rates of metals' oxides they are 44 (54%) too low, and order only 8 of 14 clear pairs rightly. In our own tests, three new searches in place of the one, with an earlier and less thorough way of following them up, moved 102 barriers by 4 kJ/mol (6%) on average, 13 of them by over 10, and by at most 26. Converging and vibrating the structures again in a triple-zeta basis on every atom moved 21 smaller cases' barriers by 1.2 kJ/mol (1.4%) on average, and by at most 4. The forces leave out the grid's response. Adding it, on a finer grid, moved 34 structures' free energies by 0.3 kJ/mol on average (0.4% of a typical barrier), and by at most 3.", "separate_reactants": {"about": "The zero of every level is the cluster alone at 1 mol/L, and the etchant together with its waters at 1 mol/L, each in the continuum. Its metal has taken up no more water there, so the other levels include any that it then binds. The etchant's waters are arranged as in a further search, for forms with fewer hydrogen bonds, whose softer vibrations lower the free energy. ", "cluster": {"centre": "Hf6", "centre's_charge": 1.9, "centre's_neighbours": [{"atoms": "Hf6–O5", "group": "O(Si), which leaves", "length_ang": 1.987, "bond_order": 0.79, "charge": -0.96, "hydrogen_bonds_accepted": 0}, {"atoms": "Hf6–O7", "group": "OH", "length_ang": 1.981, "bond_order": 0.89, "charge": -0.86, "hydrogen_bonds_accepted": 0, "angle_from_the_leaving_atom": 112}, {"atoms": "Hf6–O8", "group": "OH", "length_ang": 1.987, "bond_order": 0.88, "charge": -0.87, "hydrogen_bonds_accepted": 0, "angle_from_the_leaving_atom": 111}, {"atoms": "Hf6–O9", "group": "OH", "length_ang": 1.983, "bond_order": 0.88, "charge": -0.87, "hydrogen_bonds_accepted": 0, "angle_from_the_leaving_atom": 107}], "highest_filled_eV": -11.06, "lowest_empty_eV": 0.476, "imaginary_modes_counted_as_real_per_cm": ["8i"]}, "etchant_with_its_waters": {"molecules": "HF₂⁻ + 3 H₂O", "highest_filled_eV": -11.33, "imaginary_modes_counted_as_real_per_cm": ["52i"]}}, "mechanism": "binding first: the metal takes a new group, beside its waters or in place of one, and the bond breaks afterwards", "lowest_path_found": [{"point": "the reactants' complex", "molecules": "HfSiH₁₁O₉⁺ + 2 F⁻ + H₂O", "free_energy_at_25_C_kJ_per_mol": {"ωB97M-V": -51.3, "PBE0-D3(BJ)": -42.0, "r²SCAN-D4": -61.6, "LC-ωPBE-D3(BJ)": -45.7, "ωB97M-V in C-PCM": -74.7}, "energy_without_thermal_terms_by_ωB97M-V_kJ_per_mol": -157.7, "centre": "Hf6", "centre's_charge": 1.74, "centre's_neighbours": [{"atoms": "Hf6–O5", "group": "O(Si), which leaves", "length_ang": 2.037, "bond_order": 0.71, "charge": -0.98, "hydrogen_bonds_accepted": 0}, {"atoms": "Hf6–O7", "group": "OH₂", "length_ang": 2.181, "bond_order": 0.46, "charge": -0.71, "hydrogen_bonds_accepted": 0, "angle_from_the_leaving_atom": 86}, {"atoms": "Hf6–O8", "group": "OH", "length_ang": 2.003, "bond_order": 0.87, "charge": -0.86, "hydrogen_bonds_accepted": 0, "angle_from_the_leaving_atom": 98}, {"atoms": "Hf6–O9", "group": "OH", "length_ang": 2.02, "bond_order": 0.82, "charge": -0.88, "hydrogen_bonds_accepted": 0, "angle_from_the_leaving_atom": 169}, {"atoms": "Hf6–O12", "group": "OH₂", "length_ang": 2.223, "bond_order": 0.41, "charge": -0.72, "hydrogen_bonds_accepted": 0, "angle_from_the_leaving_atom": 85}, {"atoms": "Hf6–O14", "group": "OH₂", "length_ang": 2.321, "bond_order": 0.32, "charge": -0.75, "hydrogen_bonds_accepted": 0, "angle_from_the_leaving_atom": 85}]}, {"point": "saddle 1", "what": "Between the two ends of its descents, Hf6–F11 forms.", "unstable_mode_per_cm": "108i", "that_mode_mostly_changes": ["Hf6–F11"], "free_energy_at_25_C_kJ_per_mol": {"ωB97M-V": -18.6, "PBE0-D3(BJ)": -6.6, "r²SCAN-D4": -29.7, "LC-ωPBE-D3(BJ)": -10.4, "ωB97M-V in C-PCM": -42.8}, "energy_without_thermal_terms_by_ωB97M-V_kJ_per_mol": -132.6, "centre": "Hf6", "centre's_charge": 1.73, "centre's_neighbours": [{"atoms": "Hf6–O5", "group": "O(Si), which leaves", "length_ang": 2.037, "bond_order": 0.7, "charge": -0.98, "hydrogen_bonds_accepted": 0}, {"atoms": "Hf6–O7", "group": "OH₂", "length_ang": 2.212, "bond_order": 0.43, "charge": -0.69, "hydrogen_bonds_accepted": 0, "angle_from_the_leaving_atom": 96}, {"atoms": "Hf6–O8", "group": "OH", "length_ang": 2.001, "bond_order": 0.88, "charge": -0.85, "hydrogen_bonds_accepted": 0, "angle_from_the_leaving_atom": 101}, {"atoms": "Hf6–O9", "group": "OH", "length_ang": 2.019, "bond_order": 0.81, "charge": -0.88, "hydrogen_bonds_accepted": 0, "angle_from_the_leaving_atom": 157}, {"atoms": "Hf6–F11", "group": "F", "length_ang": 2.872, "bond_order": 0.1, "charge": -0.69, "hydrogen_bonds_accepted": 3, "angle_from_the_leaving_atom": 77}, {"atoms": "Hf6–O12", "group": "OH₂", "length_ang": 2.285, "bond_order": 0.34, "charge": -0.71, "hydrogen_bonds_accepted": 0, "angle_from_the_leaving_atom": 85}, {"atoms": "Hf6–O14", "group": "OH₂", "length_ang": 2.289, "bond_order": 0.34, "charge": -0.75, "hydrogen_bonds_accepted": 0, "angle_from_the_leaving_atom": 84}]}, {"point": "intermediate 1", "what": "an intermediate with the bond whole, and a new group other than water on the metal", "molecules": "HfSiH₉O₈F + F⁻ + 2 H₂O", "free_energy_at_25_C_kJ_per_mol": {"ωB97M-V": -92.5, "PBE0-D3(BJ)": -81.8, "r²SCAN-D4": -99.0, "LC-ωPBE-D3(BJ)": -86.3, "ωB97M-V in C-PCM": -125.4}, "energy_without_thermal_terms_by_ωB97M-V_kJ_per_mol": -192.7, "centre": "Hf6", "centre's_charge": 1.75, "centre's_neighbours": [{"atoms": "Hf6–O5", "group": "O(Si), which leaves", "length_ang": 2.019, "bond_order": 0.75, "charge": -0.97, "hydrogen_bonds_accepted": 0}, {"atoms": "Hf6–O7", "group": "OH₂", "length_ang": 2.292, "bond_order": 0.34, "charge": -0.72, "hydrogen_bonds_accepted": 0, "angle_from_the_leaving_atom": 85}, {"atoms": "Hf6–O8", "group": "OH", "length_ang": 2.046, "bond_order": 0.73, "charge": -0.85, "hydrogen_bonds_accepted": 1, "angle_from_the_leaving_atom": 94}, {"atoms": "Hf6–O9", "group": "OH", "length_ang": 2.018, "bond_order": 0.81, "charge": -0.89, "hydrogen_bonds_accepted": 0, "angle_from_the_leaving_atom": 97}, {"atoms": "Hf6–F10", "group": "F", "length_ang": 2.022, "bond_order": 0.62, "charge": -0.61, "hydrogen_bonds_accepted": 0, "angle_from_the_leaving_atom": 164}, {"atoms": "Hf6–O13", "group": "OH₂", "length_ang": 2.285, "bond_order": 0.34, "charge": -0.73, "hydrogen_bonds_accepted": 0, "angle_from_the_leaving_atom": 85}]}, {"point": "saddle 2", "what": "Between the two ends of its descents, Hf6–F11 forms.", "unstable_mode_per_cm": "107i", "that_mode_mostly_changes": ["Hf6–F11"], "free_energy_at_25_C_kJ_per_mol": {"ωB97M-V": -53.3, "PBE0-D3(BJ)": -37.7, "r²SCAN-D4": -60.5, "LC-ωPBE-D3(BJ)": -41.8, "ωB97M-V in C-PCM": -86.4}, "energy_without_thermal_terms_by_ωB97M-V_kJ_per_mol": -170.8, "centre": "Hf6", "centre's_charge": 1.74, "centre's_neighbours": [{"atoms": "Hf6–O5", "group": "O(Si), which leaves", "length_ang": 2.036, "bond_order": 0.7, "charge": -0.99, "hydrogen_bonds_accepted": 0}, {"atoms": "Hf6–O7", "group": "OH", "length_ang": 2.055, "bond_order": 0.73, "charge": -0.84, "hydrogen_bonds_accepted": 1, "angle_from_the_leaving_atom": 100}, {"atoms": "Hf6–O8", "group": "OH₂", "length_ang": 2.324, "bond_order": 0.31, "charge": -0.74, "hydrogen_bonds_accepted": 0, "angle_from_the_leaving_atom": 86}, {"atoms": "Hf6–O9", "group": "OH", "length_ang": 2.028, "bond_order": 0.81, "charge": -0.88, "hydrogen_bonds_accepted": 0, "angle_from_the_leaving_atom": 100}, {"atoms": "Hf6–F10", "group": "F", "length_ang": 2.016, "bond_order": 0.62, "charge": -0.61, "hydrogen_bonds_accepted": 0, "angle_from_the_leaving_atom": 154}, {"atoms": "Hf6–F11", "group": "F", "length_ang": 2.793, "bond_order": 0.12, "charge": -0.69, "hydrogen_bonds_accepted": 3, "angle_from_the_leaving_atom": 77}, {"atoms": "Hf6–O13", "group": "OH₂", "length_ang": 2.343, "bond_order": 0.29, "charge": -0.73, "hydrogen_bonds_accepted": 0, "angle_from_the_leaving_atom": 84}]}, {"point": "intermediate 2", "what": "an intermediate with the bond whole, and a new group other than water on the metal", "molecules": "HfSiH₇O₇F₂⁻ + 3 H₂O", "free_energy_at_25_C_kJ_per_mol": {"ωB97M-V": -111.6, "PBE0-D3(BJ)": -98.0, "r²SCAN-D4": -117.1, "LC-ωPBE-D3(BJ)": -102.2, "ωB97M-V in C-PCM": -151.6}, "energy_without_thermal_terms_by_ωB97M-V_kJ_per_mol": -224.0, "centre": "Hf6", "centre's_charge": 1.77, "centre's_neighbours": [{"atoms": "Hf6–O5", "group": "O(Si), which leaves", "length_ang": 2.046, "bond_order": 0.69, "charge": -0.99, "hydrogen_bonds_accepted": 0}, {"atoms": "Hf6–O7", "group": "OH₂", "length_ang": 2.301, "bond_order": 0.33, "charge": -0.72, "hydrogen_bonds_accepted": 0, "angle_from_the_leaving_atom": 91}, {"atoms": "Hf6–O8", "group": "OH", "length_ang": 2.092, "bond_order": 0.64, "charge": -0.89, "hydrogen_bonds_accepted": 1, "angle_from_the_leaving_atom": 90}, {"atoms": "Hf6–O9", "group": "OH", "length_ang": 2.093, "bond_order": 0.64, "charge": -0.88, "hydrogen_bonds_accepted": 1, "angle_from_the_leaving_atom": 90}, {"atoms": "Hf6–F10", "group": "F", "length_ang": 2.031, "bond_order": 0.61, "charge": -0.62, "hydrogen_bonds_accepted": 0, "angle_from_the_leaving_atom": 176}, {"atoms": "Hf6–F11", "group": "F", "length_ang": 2.003, "bond_order": 0.66, "charge": -0.59, "hydrogen_bonds_accepted": 0, "angle_from_the_leaving_atom": 93}]}, {"point": "saddle 3", "what": "Between the two ends of its descents, H26 moves from O14 to O5 and H27 moves from O7 to O14.", "unstable_mode_per_cm": "744i", "that_mode_mostly_changes": ["O5–H26", "O14–H26"], "free_energy_at_25_C_kJ_per_mol": {"ωB97M-V": -69.8, "PBE0-D3(BJ)": -64.9, "r²SCAN-D4": -85.5, "LC-ωPBE-D3(BJ)": -66.3, "ωB97M-V in C-PCM": -108.6}, "energy_without_thermal_terms_by_ωB97M-V_kJ_per_mol": -168.4, "centre": "Hf6", "centre's_charge": 1.78, "centre's_neighbours": [{"atoms": "Hf6–O5", "group": "O(Si), which leaves", "length_ang": 2.232, "bond_order": 0.4, "charge": -0.94, "hydrogen_bonds_accepted": 1}, {"atoms": "Hf6–O7", "group": "OH", "length_ang": 2.109, "bond_order": 0.61, "charge": -0.89, "hydrogen_bonds_accepted": 1, "angle_from_the_leaving_atom": 87}, {"atoms": "Hf6–O8", "group": "OH", "length_ang": 2.101, "bond_order": 0.62, "charge": -0.88, "hydrogen_bonds_accepted": 1, "angle_from_the_leaving_atom": 86}, {"atoms": "Hf6–O9", "group": "OH", "length_ang": 2.097, "bond_order": 0.61, "charge": -0.89, "hydrogen_bonds_accepted": 1, "angle_from_the_leaving_atom": 90}, {"atoms": "Hf6–F10", "group": "F", "length_ang": 2.029, "bond_order": 0.61, "charge": -0.62, "hydrogen_bonds_accepted": 0, "angle_from_the_leaving_atom": 86}, {"atoms": "Hf6–F11", "group": "F", "length_ang": 2.006, "bond_order": 0.66, "charge": -0.59, "hydrogen_bonds_accepted": 0, "angle_from_the_leaving_atom": 177}], "other_changing_bonds": [{"atoms": "O5–H26", "length_ang": 1.223, "bond_order": 0.4}, {"atoms": "O7–H27", "length_ang": 1.617, "bond_order": 0.15}, {"atoms": "O14–H26", "length_ang": 1.201, "bond_order": 0.43}]}, {"point": "intermediate 3", "what": "an intermediate with the bond whole, and a new group other than water on the metal", "molecules": "HfSiH₇O₇F₂⁻ + 3 H₂O", "free_energy_at_25_C_kJ_per_mol": {"ωB97M-V": -80.0, "PBE0-D3(BJ)": -69.0, "r²SCAN-D4": -88.2, "LC-ωPBE-D3(BJ)": -73.8, "ωB97M-V in C-PCM": -117.7}, "energy_without_thermal_terms_by_ωB97M-V_kJ_per_mol": -182.6, "centre": "Hf6", "centre's_charge": 1.78, "centre's_neighbours": [{"atoms": "Hf6–O5", "group": "OH(Si), which leaves", "length_ang": 2.362, "bond_order": 0.28, "charge": -0.87, "hydrogen_bonds_accepted": 0}, {"atoms": "Hf6–O7", "group": "OH", "length_ang": 2.007, "bond_order": 0.85, "charge": -0.87, "hydrogen_bonds_accepted": 0, "angle_from_the_leaving_atom": 177}, {"atoms": "Hf6–O8", "group": "OH", "length_ang": 2.098, "bond_order": 0.61, "charge": -0.89, "hydrogen_bonds_accepted": 1, "angle_from_the_leaving_atom": 84}, {"atoms": "Hf6–O9", "group": "OH", "length_ang": 2.118, "bond_order": 0.56, "charge": -0.86, "hydrogen_bonds_accepted": 2, "angle_from_the_leaving_atom": 82}, {"atoms": "Hf6–F10", "group": "F", "length_ang": 2.027, "bond_order": 0.61, "charge": -0.62, "hydrogen_bonds_accepted": 0, "angle_from_the_leaving_atom": 84}, {"atoms": "Hf6–F11", "group": "F", "length_ang": 2.024, "bond_order": 0.62, "charge": -0.61, "hydrogen_bonds_accepted": 0, "angle_from_the_leaving_atom": 84}]}, {"point": "held point 1", "what": "No lower saddle was found for this part, in which Hf6–O5 breaks. In its place this is the structure relaxed with O5–Hf6 held apart, from which DFT falls to the bonded side when it's let go.", "force_left_on_that_bond_eV_per_ang": 0.03, "free_energy_at_25_C_kJ_per_mol": {"ωB97M-V": -50.2, "PBE0-D3(BJ)": -46.2, "r²SCAN-D4": -61.5, "LC-ωPBE-D3(BJ)": -43.3, "ωB97M-V in C-PCM": -70.7}, "energy_without_thermal_terms_by_ωB97M-V_kJ_per_mol": -153.9, "centre": "Hf6", "centre's_charge": 1.86, "centre's_neighbours": [{"atoms": "Hf6–O5", "group": "OH(Si), which leaves", "length_ang": 3.789, "bond_order": 0, "charge": -0.94, "hydrogen_bonds_accepted": 0}, {"atoms": "Hf6–O7", "group": "OH", "length_ang": 1.982, "bond_order": 0.9, "charge": -0.85, "hydrogen_bonds_accepted": 0, "angle_from_the_leaving_atom": 170}, {"atoms": "Hf6–O8", "group": "OH", "length_ang": 2.055, "bond_order": 0.7, "charge": -0.87, "hydrogen_bonds_accepted": 1, "angle_from_the_leaving_atom": 80}, {"atoms": "Hf6–O9", "group": "OH", "length_ang": 2.089, "bond_order": 0.61, "charge": -0.85, "hydrogen_bonds_accepted": 2, "angle_from_the_leaving_atom": 73}, {"atoms": "Hf6–F10", "group": "F", "length_ang": 2.013, "bond_order": 0.64, "charge": -0.61, "hydrogen_bonds_accepted": 0, "angle_from_the_leaving_atom": 68}, {"atoms": "Hf6–F11", "group": "F", "length_ang": 2.038, "bond_order": 0.58, "charge": -0.59, "hydrogen_bonds_accepted": 1, "angle_from_the_leaving_atom": 77}]}, {"point": "the products' complex", "molecules": "HfH₅O₄F₂⁻ + SiH₄O₄ + 2 H₂O", "free_energy_at_25_C_kJ_per_mol": {"ωB97M-V": -90.1, "PBE0-D3(BJ)": -75.3, "r²SCAN-D4": -96.3, "LC-ωPBE-D3(BJ)": -80.6, "ωB97M-V in C-PCM": -124.4}, "energy_without_thermal_terms_by_ωB97M-V_kJ_per_mol": -193.9, "centre": "Hf6", "centre's_charge": 1.77, "centre's_neighbours": [{"atoms": "Hf6–O5", "group": "OH(Si), which leaves", "length_ang": 4.097, "bond_order": 0, "charge": -0.95, "hydrogen_bonds_accepted": 0}, {"atoms": "Hf6–O7", "group": "OH", "length_ang": 2.057, "bond_order": 0.71, "charge": -0.85, "hydrogen_bonds_accepted": 1}, {"atoms": "Hf6–O8", "group": "OH", "length_ang": 2.126, "bond_order": 0.56, "charge": -0.86, "hydrogen_bonds_accepted": 2}, {"atoms": "Hf6–O9", "group": "OH", "length_ang": 2.021, "bond_order": 0.81, "charge": -0.89, "hydrogen_bonds_accepted": 0}, {"atoms": "Hf6–F10", "group": "F", "length_ang": 2.024, "bond_order": 0.62, "charge": -0.61, "hydrogen_bonds_accepted": 0}, {"atoms": "Hf6–F11", "group": "F", "length_ang": 2.061, "bond_order": 0.54, "charge": -0.59, "hydrogen_bonds_accepted": 1}, {"atoms": "Hf6–O13", "group": "OH₂", "length_ang": 2.309, "bond_order": 0.33, "charge": -0.72, "hydrogen_bonds_accepted": 0}]}], "barrier": {"at_25_C_kJ_per_mol": {"ωB97M-V": 61.4, "PBE0-D3(BJ)": 51.8, "r²SCAN-D4": 55.5, "LC-ωPBE-D3(BJ)": 59.0, "ωB97M-V in C-PCM": 80.9}, "range_over_the_methods_kJ_per_mol": 29.1, "that_range_as_percent_of_ωB97M-V's_barrier": 47, "by_ωB97M-V_it_runs": "from intermediate 2 to held point 1", "its_parts_by_ωB97M-V_kJ_per_mol": {"energy_in_a_vacuum": 75.1, "the_continuum": -4.9, "zero_point_energy": -6.6, "thermal_enthalpy": 0.3, "minus_T_times_entropy": -2.5}, "the_same_rise_by_the_structures'_B3LYP-D4_kJ_per_mol": 52.9}, "rates": [{"celsius": 25, "barrier_by_ωB97M-V_kJ_per_mol": 61.4, "log10_of_the_rate_per_second_with_1_mol_per_L_of_etchant": {"ωB97M-V": 2.0, "PBE0-D3(BJ)": 3.7, "r²SCAN-D4": 3.1, "LC-ωPBE-D3(BJ)": 2.5, "ωB97M-V in C-PCM": -1.4}}, {"celsius": 80, "barrier_by_ωB97M-V_kJ_per_mol": 61.3, "log10_of_the_rate_per_second_with_1_mol_per_L_of_etchant": {"ωB97M-V": 3.8, "PBE0-D3(BJ)": 5.2, "r²SCAN-D4": 4.7, "LC-ωPBE-D3(BJ)": 4.2, "ωB97M-V in C-PCM": 0.9}}], "net_reaction": {"about": "That bond's reaction with the neutral reagent, between separate molecules in the continuum with no explicit water, each at 1 mol/L but for water, which is pure. Against eight measured equilibria, ωB97M-V's net reactions are 28 kJ/mol (109%) too favourable for the four in which HF replaces a borate's OH, and 6 (47%) off on average for the rest. Against the NBS tables (Wagman et al., J. Phys. Chem. Ref. Data 11, Suppl. 2, 1982), ωB97M-V in SMD hydrates a lone HF 14 kJ/mol (43%) too weakly, and a water 4 kJ/mol (16%) too strongly, which by itself makes the side with HF too high.", "smiles": "F + O[Si](O)(O)[O][Hf]([OH])([OH])[OH] >> O[Si](O)(O)O + [OH][Hf]([OH])([OH])[F]", "free_energy_at_25_C_kJ_per_mol": {"ωB97M-V": -39.2, "PBE0-D3(BJ)": -38.3, "r²SCAN-D4": -43.3, "LC-ωPBE-D3(BJ)": -40.0, "CCSD(T)": -35.7, "ωB97M-V in C-PCM": -32.9}, "energy_without_thermal_terms_by_ωB97M-V_kJ_per_mol": -32.7}, "other_saddles_or_held_points": {"about": "These are the structures' own B3LYP-D4 energies, with no thermal terms, above the reactants' complex. None is on the paths above.", "list": [{"between": ["intermediate 1", "an intermediate with the bond whole, and a new group other than water on the metal"], "is_a_saddle": true, "energy_kJ_per_mol": 16.1, "changing_bonds_ang": ["O–H 1.31", "O–H 1.13"]}, {"between": ["the products' complex", "intermediate 2"], "is_a_saddle": true, "energy_kJ_per_mol": 17.3, "changing_bonds_ang": ["O–Hf 2.93"]}, {"between": ["the products' complex", "an intermediate with the bond whole, and a new group other than water on the metal"], "is_a_saddle": false, "energy_kJ_per_mol": 22.8, "changing_bonds_ang": ["O–Hf 3.79"]}]}, "starts_in_the_search": 10146, "doubts": ["Some of these results are doubtful; see the notes after them."], "series": ["M(OH)₃–OSi(OH)₃, in which what changes is the element M", "Hf(OH)₃–OSi(OH)₃ with each etchant"], "structures_ang": {"the separate cluster": ["O -0.300 -2.809 -0.740", "Si 0.590 -1.443 -0.924", "O 2.112 -1.805 -0.427", "O 0.526 -1.087 -2.529", "O 0.088 -0.215 -0.023", "Hf -0.553 1.296 1.098", "O 0.951 2.336 1.858", "O -1.568 0.622 2.669", "O -1.733 2.408 -0.042", "H -1.202 -2.825 -1.094", "H 2.586 -2.518 -0.880", "H 0.866 -0.228 -2.821", "H 1.786 2.543 1.414", "H -2.503 0.371 2.677", "H -1.649 3.352 -0.239"], "the reactants' complex": ["O 1.757 -0.435 2.377", "Si 0.219 0.116 2.219", "O -0.541 -0.194 3.658", "O 0.202 1.750 2.095", "O -0.518 -0.583 0.970", "Hf -1.108 -0.815 -0.965", "O 0.780 -1.867 -1.254", "O -2.337 -2.371 -0.681", "O -1.443 -0.771 -2.956", "F -1.321 2.706 0.211", "F 2.724 -1.370 0.147", "O -2.628 0.739 -0.504", "O 2.733 1.067 -0.793", "O 0.111 1.123 -1.343", "H 2.166 -0.807 1.548", "H -0.518 -1.108 3.976", "H -0.396 2.147 1.403", "H 1.083 -2.076 -2.151", "H -2.559 -2.758 0.177", "H -1.117 -0.208 -3.669", "H 1.616 -1.686 -0.657", "H -3.263 0.970 -1.201", "H -2.193 1.617 -0.176", "H 2.921 1.670 -0.058", "H 2.824 0.154 -0.410", "H -0.280 1.874 -0.826", "H 1.088 1.116 -1.134"], "saddle 1": ["O 0.038 -0.822 3.693", "Si 0.602 -0.227 2.261", "O 0.729 1.375 2.577", "O 2.067 -0.912 1.954", "O -0.381 -0.519 1.014", "Hf -0.641 -0.885 -0.973", "O -1.794 0.957 -1.387", "O -2.462 -1.715 -0.990", "O -0.095 -1.373 -2.854", "F 1.129 2.669 0.388", "F 2.134 -1.501 -0.570", "O 0.136 -2.976 -0.480", "O -1.176 3.308 -0.507", "O 0.966 0.722 -1.236", "H -0.001 -1.785 3.784", "H 0.894 1.939 1.767", "H 2.195 -1.166 0.998", "H -2.761 0.893 -1.366", "H -3.288 -1.339 -0.657", "H 0.769 -1.299 -3.278", "H -1.545 1.893 -1.067", "H -0.091 -3.292 0.410", "H 1.100 -2.698 -0.446", "H -1.067 3.955 -1.220", "H -0.255 3.154 -0.137", "H 1.046 1.496 -0.590", "H 1.752 0.148 -1.087"], "intermediate 1": ["O 0.156 -1.913 1.977", "Si 0.741 -1.912 0.450", "O 2.370 -2.166 0.600", "O 0.128 -3.197 -0.366", "O 0.419 -0.533 -0.317", "Hf -0.511 1.106 -1.041", "O 1.285 2.262 -0.209", "O -2.217 0.089 -1.528", "O 0.371 1.121 -2.857", "F -1.344 2.939 -1.231", "F 0.028 0.445 3.002", "O 2.256 1.367 2.065", "O -1.291 1.380 1.090", "O -2.227 -2.596 -1.568", "H 0.104 -1.022 2.428", "H 2.889 -2.202 -0.217", "H -2.249 -1.598 -1.590", "H 1.226 3.227 -0.143", "H -2.976 0.499 -1.967", "H 0.265 1.803 -3.533", "H 2.839 0.610 1.902", "H 1.686 1.934 0.658", "H 1.436 0.983 2.488", "H -1.635 2.251 1.339", "H -0.773 1.020 1.891", "H -0.737 -3.031 -0.826", "H -2.239 -2.868 -2.498"], "saddle 2": ["O 1.924 -1.744 1.349", "Si 2.165 -0.507 0.298", "O 3.536 0.182 0.906", "O 2.479 -1.049 -1.223", "O 0.905 0.497 0.247", "Hf -0.748 1.237 -0.681", "O -2.125 0.986 0.823", "O -1.360 -0.985 -0.982", "O -0.636 3.186 -0.129", "F -2.003 1.453 -2.244", "F 0.449 -0.334 -2.655", "O -0.670 -2.551 1.124", "O 0.800 2.094 -2.218", "O -1.888 -0.836 2.763", "H 1.022 -2.145 1.315", "H -1.142 -2.013 1.821", "H 1.745 -0.833 -1.866", "H -2.517 1.772 1.229", "H -1.972 -0.123 2.067", "H -1.134 3.547 0.615", "H 0.871 1.250 -2.739", "H -1.126 -1.621 -0.256", "H -0.993 -3.461 1.209", "H -0.747 -1.167 -1.733", "H 0.473 2.780 -2.822", "H 3.962 0.864 0.367", "H -1.269 -0.480 3.419"], "intermediate 2": ["O 2.888 0.282 0.353", "Si 1.518 0.987 0.921", "O 0.919 0.032 2.124", "O 1.956 2.402 1.647", "O 0.430 1.195 -0.240", "Hf -1.187 0.754 -1.412", "O -1.553 -1.204 -0.260", "O -2.454 1.518 0.067", "O 0.019 -0.481 -2.596", "F -2.806 0.199 -2.506", "F -0.996 2.428 -2.494", "O 2.073 -1.635 -1.407", "O -1.689 0.618 2.482", "O 0.557 -2.454 0.751", "H 2.732 -0.426 -0.321", "H -0.038 0.215 2.334", "H 2.276 3.117 1.077", "H -0.770 -1.721 0.100", "H -3.415 1.441 -0.009", "H -0.376 -1.076 -3.249", "H -1.840 1.317 3.135", "H 1.321 -1.218 -1.932", "H 0.785 -1.735 1.378", "H -1.998 0.998 1.608", "H -2.164 -1.101 0.486", "H 2.626 -2.116 -2.040", "H 1.186 -2.335 0.002"], "saddle 3": ["O 1.737 -1.551 -1.174", "Si 1.114 -0.213 -1.874", "O 0.715 -0.740 -3.379", "O 2.170 1.027 -1.989", "O -0.185 0.317 -1.022", "Hf -0.555 1.979 0.421", "O -2.290 0.925 0.995", "O 1.245 2.793 -0.294", "O 0.499 0.915 1.890", "F -1.590 2.871 -1.078", "F -0.892 3.534 1.642", "O 1.085 -1.612 1.448", "O -1.095 -3.078 0.741", "O -2.129 -1.060 -0.643", "H 1.594 -1.628 -0.195", "H 0.501 -0.070 -4.045", "H 1.930 1.788 -1.371", "H -2.382 0.650 1.919", "H 1.938 3.031 0.338", "H 1.302 1.313 2.255", "H 1.706 -1.913 2.127", "H 0.865 -0.649 1.665", "H -1.815 -1.868 -0.135", "H -1.618 -3.322 1.519", "H -0.303 -2.598 1.095", "H -1.132 -0.450 -0.922", "H -2.416 -0.392 0.066"], "intermediate 3": ["O 2.309 -2.849 -0.307", "Si 1.814 -1.299 -0.468", "O 1.371 -1.198 -2.029", "O 2.978 -0.267 -0.001", "O 0.499 -0.960 0.501", "Hf -0.101 0.950 1.755", "O -0.697 2.551 2.807", "O 1.653 1.760 0.939", "O -1.170 1.421 -0.012", "F 1.110 0.127 3.157", "F -1.619 -0.223 2.399", "O -3.032 -0.354 -0.799", "O -0.094 0.995 -2.428", "O -1.567 -2.461 0.009", "H 2.731 -3.113 0.524", "H 0.836 -0.385 -2.259", "H 2.601 0.593 0.378", "H -0.243 3.403 2.862", "H 1.566 2.395 0.212", "H -1.596 2.291 -0.031", "H -2.362 0.334 -0.525", "H -3.101 -0.271 -1.761", "H -1.391 -3.067 -0.727", "H -0.478 1.196 -1.527", "H 0.462 1.758 -2.645", "H -0.303 -1.562 0.336", "H -2.177 -1.765 -0.359"], "held point 1": ["O 2.732 -2.852 -1.005", "Si 1.589 -1.713 -0.676", "O 0.768 -1.608 -2.083", "O 2.388 -0.352 -0.259", "O 0.617 -2.155 0.560", "Hf -0.825 1.145 1.739", "O -1.432 2.800 2.644", "O -1.161 1.329 -0.280", "O 1.177 1.493 1.255", "F -0.156 0.010 3.261", "F -2.454 -0.080 1.730", "O 1.203 2.849 -1.107", "O -1.734 -0.638 -1.926", "O -2.050 -2.329 0.231", "H 3.481 -2.926 -0.396", "H -0.154 -1.240 -2.086", "H 1.921 0.317 0.318", "H -1.707 3.608 2.187", "H -0.500 1.857 -0.768", "H 1.789 1.667 1.985", "H 1.751 2.331 -1.716", "H 1.342 2.426 -0.224", "H -2.095 -1.872 -0.638", "H -1.589 0.165 -1.336", "H -2.243 -0.339 -2.693", "H -0.362 -2.273 0.423", "H -2.296 -1.618 0.860"], "the products' complex": ["O 2.959 -0.990 3.166", "Si 2.115 -0.611 1.817", "O 1.149 0.686 2.138", "O 1.201 -1.887 1.359", "O 3.240 -0.244 0.692", "Hf 0.098 0.295 -1.883", "O 2.072 -0.254 -1.704", "O -0.602 -1.126 -0.463", "O -0.491 -0.895 -3.406", "F 0.482 1.816 -3.161", "F 0.339 1.529 -0.249", "O -3.073 1.765 0.536", "O -2.015 1.223 -1.824", "O -1.748 -0.210 1.816", "H 2.472 -1.205 3.975", "H 0.808 1.131 1.326", "H 0.512 -1.685 0.661", "H 2.451 -0.948 -2.263", "H -1.081 -1.897 -0.799", "H -0.924 -1.758 -3.394", "H -2.784 2.633 0.856", "H -2.598 1.101 1.105", "H -1.380 -0.588 0.971", "H -2.697 0.780 -2.354", "H -2.437 1.448 -0.939", "H 2.885 -0.236 -0.246", "H -0.954 0.123 2.270"]}, "notes_on_the_results": {"doubts": ["The highest point of the climb is held point 1, and no saddle, so the barrier is only a rough one."]}, "run_times": ["search by a learned potential (OrbMol-v2) plus a model of solvation (27 atoms): 931 s on 32 vCPUs (AMD EPYC).", "convergence of saddles, with the descents to their ends, by B3LYP-D4 in C-PCM water, in PySCF, 10 runs (27 atoms): 522 to 1,256 s each on 16 vCPUs (AMD EPYC, Intel Xeon).", "relaxation of the lowest candidates by B3LYP-D4 in C-PCM water, in PySCF, 5 runs (27 atoms): 518 to 682 s each on 16 vCPUs (AMD EPYC, Intel Xeon).", "search by a learned potential (OrbMol-v2) plus a model of solvation, 5 runs (12 to 27 atoms): 138 to 2,083 s each on 16 vCPUs (AMD EPYC, Intel Xeon).", "vibrations by B3LYP-D4 in C-PCM water, in PySCF, 11 runs (27 atoms): 565 to 1,163 s each on 32 vCPUs (AMD EPYC, Intel Xeon).", "def2-TZVPD single points in PySCF, in four functionals in SMD water, and in ωB97M-V also in C-PCM and a vacuum, 15 runs (27 atoms): 675 to 1,198 s each on 8 vCPUs (AMD EPYC, Intel Xeon).", "relaxation of the lowest candidates by B3LYP-D4 in C-PCM water, in PySCF (15 atoms): 341 s on 8 vCPUs (AMD EPYC).", "vibrations by B3LYP-D4 in C-PCM water, in PySCF (15 atoms): 235 s on 16 vCPUs (AMD EPYC).", "relaxation of the lowest candidates by B3LYP-D4 in C-PCM water, in PySCF, 7 runs (2 to 12 atoms): 12 to 138 s each on 4 vCPUs (AMD EPYC, Intel Xeon).", "vibrations by B3LYP-D4 in C-PCM water, in PySCF, 6 runs (2 to 12 atoms): 7 to 189 s each on 4 vCPUs (AMD EPYC, Intel Xeon).", "def2-TZVPD single points in PySCF, in four functionals in SMD water, and in ωB97M-V also in C-PCM and a vacuum, 6 runs (2 to 15 atoms): 11 to 438 s each on 4 vCPUs (AMD EPYC, Intel Xeon).", "search by a learned potential (OrbMol-v2) plus a model of solvation, 3 runs (2 to 9 atoms): 11 to 249 s each on 4 vCPUs (AMD EPYC)."]}